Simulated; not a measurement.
{"formula": "LaPt2B", "space_group": "P6_222", "property": "relaxed structure and formation energy", "method": {"name": "r²SCAN", "program": "our DFT code", "known_error": "On alloys and other crystals with few anions or none in our tests, it missed measured formation enthalpies by 0.05 eV per atom and volumes by 1.5% on average. Its competing phases and elements may have used one too. Put on one zero, their energies agreed within 0.13 meV per atom in nine of ten, but about one magnetic run in fifty ended in another state."}, "notes": ["A learned potential took the relaxation's first steps, and DFT finished it. No distortion of lower symmetry was looked for, except any that an order of spins or orbitals brings, so the crystal may be unstable against one.", "The values with spin–orbit coupling rest on a further run, with no atom moved. All the others leave it out. In our tests on six compounds, our DFT code and VASP differed by 0.01 eV per atom on average in the coupling's effect on the formation energy.", "The hull is built from a list of measured and predicted phases of these elements, in the same method. Most of those were relaxed by a learned potential and then loosely by DFT, which in a few left the potential's cell as it was.", "In our tests the cohesive energies of 22 transition metals missed by 0.4 eV per atom on average, and a compound carries its elements' errors in proportion.", "The states at the Fermi level are averaged over about 0.1 eV.", "The formation energy is relative to double hcp La, fcc Pt and α-rhombohedral B.", "Our list of phases has no other structure of this formula, so none was compared."], "values": {"formation_energy_eV_per_atom": -1.005, "energy_above_hull_meV_per_atom": 0, "cohesive_energy_eV_per_atom": 6.38, "band_gap_eV": 0.0, "states_at_fermi_level_per_eV_per_atom": 0.26, "unenhanced_sommerfeld_coefficient_mJ_per_K2_per_mol_of_atoms": 0.62, "density_g_per_cm3": 12.62, "volume_Å3_per_atom": 17.75, "magnetic_order": "none", "formation_energy_with_spin_orbit_eV_per_atom": -0.978, "band_gap_with_spin_orbit_eV": 0.0, "states_at_fermi_level_with_spin_orbit_per_eV_per_atom": 0.26, "dimensions_of_bonding": 3, "is_polar": false, "nearest_neighbours_Å": {"Pt–B": 2.13, "La–B": 3.08}, "neighbours": {"La": "4 B at 3.08 Å, 10 Pt (4 at 3.14, 4 at 3.15 and 2 at 3.32 Å) and 4 La at 3.84 Å", "Pt": "2 B at 2.13 Å (129° apart), 3 Pt (1 at 2.97 and 2 at 3.05 Å) and 5 La (2 at 3.14, 2 at 3.15 and 1 at 3.32 Å)", "B": "4 Pt at 2.13 Å and 4 La at 3.08 Å [BPt₄La₄ triangular dodecahedron]"}, "lowest_mixture_of_other_formulas": [{"formula": "La7Pt16", "space_group": "I-42m", "share_of_atoms": 0.625, "formation_energy_eV_per_atom": -1.148, "structure_is_by_analogy": true}, {"formula": "LaB6", "space_group": "Pm-3m", "share_of_atoms": 0.266, "formation_energy_eV_per_atom": -0.628, "structure_is_from": "the Materials Project"}, {"formula": "LaPt3B", "space_group": "P4mm", "share_of_atoms": 0.109, "formation_energy_eV_per_atom": -0.98, "structure_is_by_analogy": true}], "energy_above_that_mixture_meV_per_atom": -14}, "measured": ["Measured at an unlisted temperature: a = 5.522 Å and c = 7.898 Å (Sologub et al., Solid State Communications, 2003; COD 1511208). The relaxed volume is 2.1% larger. In the measured cell, the relaxed fractional coordinates put every atom within 0.03 Å of its measured place.", "Measured: volume 17.38 Å³/atom (diffraction)."], "structure": {"cell": {"a": 5.553, "c": 7.978}, "sites": [["La", "3c", 0.5, 0, 0], ["Pt", "6i", 0.1544, 0.3088, 0], ["B", "3d", 0.5, 0, 0.5]], "relaxed_in": "r²SCAN", "before_relaxation": {"source": "a measured one from the Crystallography Open Database", "space_group": "P6_222", "cell": {"a": 5.522, "c": 7.898}, "sites": [["La", "3c", 0.5, 0, 0], ["Pt", "6i", 0.1516, 0.3032, 0], ["B", "3d", 0.5, 0, 0.5]]}}, "notes_on_the_results": {"notes": ["The relaxed crystal is itself among the listed phases, one from the Materials Project, and the Materials Project or the COD lists a sample in its space group.", "No lower state came from starting with parallel spins.", "Its electrons could fill whole bands, but these overlap the next by at least 0.76 eV."]}, "run_times": {"relaxation_and_ground_state": ["Our DFT code, r²SCAN single point, 5 runs (12 atoms): from 10 s (48 k-points, spin-polarised) to 22 s (245 k-points, spin-polarised, light settings) on 4 vCPUs (AMD EPYC), summing to 80 s.", "Our DFT code, r²SCAN relaxation (12 atoms, 245 k-points, 6 steps): 14 s on 16 vCPUs (AMD EPYC).", "Our DFT code, r²SCAN single point with band energies (12 atoms, 245 k-points, bands at 109 k-points): 16 s on 16 vCPUs (AMD EPYC).", "Our DFT code, r²SCAN single point with density of states (12 atoms, 108 k-points, 864-point k-mesh for the density of states): 23 s on 4 vCPUs (AMD EPYC).", "Our DFT code, r²SCAN+SOC single point with density of states (12 atoms, 108 k-points, 864-point k-mesh for the density of states): 36 s on 16 vCPUs (AMD EPYC).", "Together these used 24 vCPU-minutes."]}}